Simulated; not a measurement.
{"formula": "Cu2Al5", "space_group": "C2/c", "property": "optical response and colour of a metal", "method": {"name": "r²SCAN", "program": "dft", "known_error": "In our tests on 21 metals, its reflectance near 633 nm missed the measured one by 4 percentage points in the median, but by 19 to 28 in copper, TiN and AuAl₂, and in an earlier test by 38 in VN."}, "notes": ["The spectrum is that of independent particles, without local fields or spin–orbit coupling. The free electrons' damping isn't calculated, but taken as 0.1 eV. The transitions between bands are smeared by 0.1 eV, and their lifetimes, which would smooth peaks and dips, are left out.", "A reflectance is a flat surface's at normal incidence, and the colour is that of its mirror reflection in daylight. They and ε are means over polarisations. The film is free-standing and has that mean ε, and the sunlight is AM1.5G. The sphere is far smaller than the wavelength, and a value for a range is a mean over photon energy. The dip is the lowest clear local minimum from 390 to 750 nm, and its place is only rough.", "r²SCAN puts the filled d bands of Cu too high, so any transitions from them begin too low, in a true metal by some tenths of an eV.", "The lowest plasmon is taken as the first energy at which ε₁ rises through zero with an ε₂ under 2, or under 5 if that zero is sharp. The strongest peak of energy loss can lie far higher. Over 8 eV ε₁ often grazes zero, so the plasmon can be many eV wide, and another zero could have counted. Its energy hasn't been tested against measurement."], "structure": {"cell": {"a": 12.814, "b": 5.163, "c": 6.563, "beta": 101.44}, "sites": [["Cu", "8f", 0.1082, 0.2118, 0.0841], ["Al", "4e", 0, 0.8825, 0.25], ["Al", "8f", 0.09, 0.3454, 0.4415], ["Al", "8f", 0.2204, 0.0826, 0.8201]], "relaxed_in": "r²SCAN", "starting_structure": "a calculated one from the Alexandria database"}, "values": {"unscreened_plasma_energy_of_free_electrons_eV": 5.67, "least_unscreened_plasma_energy_over_polarisations_eV": 4.75, "polarisation_of_plasmon_and_onset": "in the direction in which the crystal conducts best", "lowest_plasmon_eV": 15.67, "interband_onset_eV": null, "reflectance_percent": {"450 nm": 79, "550 nm": 75, "633 nm": 75, "650 nm": 75}, "permittivity_at_633_nm": {"ε1": -22, "ε2": 42}, "dip_in_reflectance": {"wavelength_nm": 740, "reflectance_percent": 73}, "interband_ε2": {"0.5 eV": 111, "0.75 eV": 104, "1 eV": 82, "1.25 eV": 61, "1.5 eV": 51, "2 eV": 40, "3 eV": 15, "5 eV": 3.5}, "plasmonic_quality_−ε1/ε2_at_633_nm": 0.52, "colour_CIELAB": {"L*": 90, "a*": 1, "b*": -3, "C*": 3}, "sunlight_absorbed_by_an_opaque_piece_percent": 24, "daylight_through_a_10_nm_film_percent": 9, "width_of_hyperbolic_range_eV": 0.0, "absorption_of_a_small_sphere_in_water_um2_per_um3": {"400 to 700 nm": 6.0, "700 to 1350 nm": 2.2}, "mean_interband_ε2_from_800_to_2500_nm": 81}, "ground_state": {"method": "r²SCAN", "program": "dft", "energy_above_hull_meV_per_atom": 118, "magnetic_order": "none"}, "notes_on_the_results": {"notes": ["The free electrons' plasma energy is 5.67 eV (6.7 along b, 5.3 perpendicular to the bc plane and 4.7 along c). The plasmon is given for light polarised in the direction in which the crystal conducts best. With the transitions between bands, the lowest plasmon lies at 15.67 eV, where that polarisation's ε₁ rises through zero and ε₂, with the free electrons' part, is 0.36.", "For light polarised in the direction in which the crystal conducts best, the ε₂ of the transitions between bands is already over 1 at 0.3 eV, the lowest energy that is looked at, so no onset is given. A clear window, in which it stays under 1 just above the plasmon, is looked for only where the plasmon lies under 5 eV.", "At 633 nm, depending on the polarisation, the reflectance runs from 70 to 79%, a contrast of 9 points.", "The absorption of a small sphere of it in water has no strong, clear peak between 0.5 and 5 eV, but rises to 90 μm² per μm³ by 5 eV. The sphere's plasmon needs ε₁ near −3.5 and a small ε₂.", "From 0.64 eV to 1.12 eV, ε₁ is negative for one polarisation and positive for another. But to count as hyperbolic it has to be larger in size than ε₂ in both, and no such range is 0.05 eV wide. Within that stretch it comes nearest at 0.76 eV, where ε is −56 + 137i along b and 7.6 + 84i nearly perpendicular to the ab plane."]}, "run_times": {"this_property": ["r²SCAN single point with independent-particle optics (14 atoms, 360 k-points, 180-point k-mesh for the optics, 120 bands, k·p interpolation between the k-points): 41 s on 16 vCPUs (AMD EPYC)."]}}